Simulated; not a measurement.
{"formula": "ScHfRh2", "space_group": "P4/mmm", "property": "orbital make-up of the electronic states", "method": {"name": "r²SCAN, with Löwdin's projections of the states", "program": "our DFT code", "known_error": "In our tests on 61 crystals, our DFT code and VASP agreed within 0.05 eV on a centre and 1 point on a share nine times in ten, but another choice of orbitals often changes a share by 10 to 60% of itself, and typically moves a centre by 0.1 eV, or by 0.3 for an early metal's d and 0.7 for a metal's p."}, "notes": ["Our DFT code projects the states on free atoms' orbitals, made orthogonal by Löwdin's method, and our own script averages over energy, so counts and shares are approximate.", "A shell's centre is the mean energy of the middle 80% of its filled states, over all its element's atoms, and its marks are the means around their 10% and 90% points. Its count includes its share of the bonds, so a formally empty shell has one too.", "Energies are from the Fermi level, and states are counted down to −12 eV, or −17 for Sc 3d and Hf 5d. A shell may have gaps between its marks, so its centre is a mean and needn't be a level. Weight in a distant band can pull a mark far out, and the centre too.", "Densities of states are of both spins, and are converged to about 5%, except beside narrow peaks and in dips. Those at the Fermi level are averaged over about 0.1 eV, so beside a steep edge they take in its tail.", "The rest of the states lies in shells that aren't named, such as most elements' outer s, or in no orbital, as between the atoms. Most metals' empty p shells aren't projected on, so their neighbours' counts and shares take in part of that weight.", "The d shell of Sc is wide enough to take in part of the neighbours' states, so its weight in the filled states and at the Fermi level can be too high.", "These states are calculated without spin–orbit coupling, which would split Hf 5d."], "structure": {"cell": {"a": 4.627, "c": 3.162}, "sites": [["Sc", "1a", 0, 0, 0], ["Hf", "1c", 0.5, 0.5, 0], ["Rh", "2e", 0, 0.5, 0.5]], "relaxed_in": "r²SCAN", "starting_structure": "a calculated one from the Alexandria database"}, "values": {"filled_shells": {"Sc 3d": {"electrons_per_atom": 1.7, "centre_eV": -2.97, "lower_mark_eV": -4.7, "upper_mark_eV": -0.8}, "Hf 5d": {"electrons_per_atom": 2.9, "centre_eV": -3.27, "lower_mark_eV": -4.9, "upper_mark_eV": -0.8}, "Rh 4d": {"electrons_per_atom": 8.4, "centre_eV": -3.28, "lower_mark_eV": -4.6, "upper_mark_eV": -1.9}}, "states_at_the_fermi_level_per_eV_per_atom": 0.65, "mean_states_per_eV_per_atom_in_ranges_from_the_fermi_level": {"−1.5 to 0 eV": 0.36, "−0.3 to 0 eV": 0.61, "0 to 0.3 eV": 0.75, "0 to 1.5 eV": 1.05}, "shares_at_the_fermi_level_percent": {"Rh 4d": 41, "Hf 5d": 25, "Sc 3d": 16, "the rest": 17}, "states_at_the_fermi_level_per_eV_per_atom_of_its_element": {"Sc 3d": 0.41, "Hf 5d": 0.66, "Rh 4d": 0.54}}, "ground_state": {"method": "r²SCAN", "program": "our DFT code", "energy_above_hull_meV_per_atom": 23, "magnetic_order": "none"}, "notes_on_the_results": {"notes": ["Within 1.5 eV of the Fermi level the density of states, per eV and atom and averaged over about 0.1 eV, is highest (1.55) at +1.35 eV. Within 1.5 eV of the Fermi level it is lowest (0.21) at −0.85 eV."]}, "run_times": {"this_property": ["Our DFT code, r²SCAN single point with density of states (4 atoms, 704 k-points, 4,116-point k-mesh for the density of states): 24 s on 4 vCPUs (AMD EPYC)."]}}